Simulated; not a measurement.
{"formula": "Ag2CO2Br2", "space_group": "C2/m", "property": "band gap", "method": {"name": "HSE06, without phonons or spin–orbit coupling, but for the values that name the coupling", "program": "dft", "known_error": "In our tests on 80 compounds of Cu or Ag, HSE06 missed the measured gap by 0.35 eV on average, and was usually too narrow."}, "caution": "The crystal's structure or ground state is in some doubt; see the notes after the results.", "values": {"band_gap_eV": 3.01, "gap_type": "direct", "valence_top_at": "Γ", "conduction_bottom_at": "Γ", "least_direct_gap_eV": 3.01, "band_gap_with_spin_orbit_eV": 2.92}, "structure": {"cell": {"a": 7.891, "b": 4.152, "c": 9.484, "beta": 99.16}, "sites": [["Ag", "4i", 0.3252, 0, 0.4069], ["C", "2a", 0, 0, 0], ["O", "4i", 0.1245, 0, 0.9492], ["Br", "4i", 0.3801, 0, 0.7032]], "relaxed_in": "r²SCAN+rVV10", "starting_structure": "a calculated one from the Alexandria database"}, "ground_state": {"method": "r²SCAN+rVV10", "program": "dft", "energy_above_hull_meV_per_atom": 70, "band_gap_eV": 2.08, "magnetic_order": "none"}, "notes_on_the_results": {"notes": ["The gap with spin–orbit coupling is HSE06's, less the 0.09 eV that the coupling takes from the gap in r²SCAN on this structure.", "The remaining notes are on the crystal's structure and ground state.", "The crystal's relaxation moved far from the starting structure."]}, "run_times": {"this_property": ["HSE06 single point with band energies (7 atoms, 81 k-points, bands at 6 k-points): 13 s on 16 vCPUs (AMD EPYC).", "r²SCAN single point, 2 runs (7 atoms): 8 s (72 k-points) and 14 s (288 k-points) on 4 vCPUs (Intel Xeon).", "r²SCAN single point with band energies, 2 runs (7 atoms, 72 k-points): 6 s (bands at 5 k-points) and 13 s (bands at 112 k-points) on 4 vCPUs (Intel Xeon).", "r²SCAN+SOC single point with band energies (7 atoms, 72 k-points, with a search for the band edges over many further k-points): 13 s on 16 vCPUs (Intel Xeon).", "Together these used 9.7 vCPU-minutes.", "Of these, the runs added for a study of the band edges with spin–orbit coupling (methods run: r²SCAN, r²SCAN+SOC) used 6.2 vCPU-minutes.", "A calculation may also rest on runs that weren't added for it."]}}